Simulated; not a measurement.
{"formula": "LaPdAl", "space_group": "Pnma", "property": "optical response and colour of a metal", "method": {"name": "r²SCAN", "program": "dft", "known_error": "In our tests on 21 metals, its reflectance near 633 nm missed the measured one by 4 percentage points in the median, but by 19 to 28 in copper, TiN and AuAl₂, and in an earlier test by 38 in VN."}, "notes": ["The spectrum is that of independent particles, without local fields or spin–orbit coupling. The free electrons' damping isn't calculated, but taken as 0.1 eV. The transitions between bands are smeared by 0.1 eV, and their lifetimes, which would smooth peaks and dips, are left out.", "A reflectance is a flat surface's at normal incidence, and the colour is that of its mirror reflection in daylight. They and ε are means over polarisations. The film is free-standing and has that mean ε, and the sunlight is AM1.5G. The sphere is far smaller than the wavelength, and a value for a range is a mean over photon energy.", "r²SCAN misplaces the f levels of La, so the transitions from or to them are unreliable.", "The lowest plasmon is taken as the first energy at which ε₁ rises through zero with an ε₂ under 2, or under 5 if that zero is sharp. The strongest peak of energy loss can lie far higher. Over 8 eV ε₁ often grazes zero, so the plasmon can be many eV wide, and another zero could have counted. Its energy hasn't been tested against measurement."], "values": {"unscreened_plasma_energy_of_free_electrons_eV": 2.46, "least_unscreened_plasma_energy_over_polarisations_eV": 2.0, "polarisation_of_plasmon_and_onset": "along b", "lowest_plasmon_eV": 12.76, "interband_onset_eV": null, "reflectance_percent": {"450 nm": 52, "550 nm": 54, "633 nm": 55, "650 nm": 56}, "permittivity_at_633_nm": {"ε1": -1.9, "ε2": 19}, "interband_ε2": {"0.5 eV": 49, "0.75 eV": 46, "1 eV": 41, "1.25 eV": 38, "1.5 eV": 33, "2 eV": 19, "3 eV": 11, "5 eV": 7.3}, "plasmonic_quality_−ε1/ε2_at_633_nm": 0.1, "colour_CIELAB": {"L*": 78, "a*": -1, "b*": 2, "C*": 2}, "sunlight_absorbed_by_an_opaque_piece_percent": 41, "daylight_through_a_10_nm_film_percent": 24, "width_of_hyperbolic_range_eV": 0.0, "absorption_of_a_small_sphere_in_water_um2_per_um3": {"400 to 700 nm": 18, "700 to 1350 nm": 4.4}, "mean_interband_ε2_from_800_to_2500_nm": 41}, "structure": {"cell": {"a": 7.286, "b": 4.616, "c": 7.846}, "sites": [["La", "4c", 0.0452, 0.25, 0.1719], ["Pd", "4c", 0.2853, 0.25, 0.8805], ["Al", "4c", 0.1358, 0.25, 0.5645]], "relaxed_in": "r²SCAN", "starting_structure": "a calculated one from the Open Quantum Materials Database"}, "ground_state": {"method": "r²SCAN", "program": "dft", "energy_above_hull_meV_per_atom": 0, "magnetic_order": "none"}, "notes_on_the_results": {"notes": ["The free electrons' plasma energy is 2.46 eV (2.4 along a, 2.8 along b and 2.0 along c). The plasmon is given for light polarised along b, where the crystal conducts best. That polarisation's ε₁ first rises through zero at 0.61 eV, but with an ε₂ of 48 that is too damped to count as a plasmon. The lowest zero that is sharp, or has little loss, is the plasmon at 12.76 eV.", "For light polarised along b, the ε₂ of the transitions between bands is already over 1 at 0.3 eV, the lowest energy that is looked at, so no onset is given. A clear window, in which it stays under 1 just above the plasmon, is looked for only where the plasmon lies under 5 eV.", "At 633 nm, depending on the polarisation, it reflects 55% along a, 52% along b and 58% along c, a contrast of 6 points.", "The absorption of a small sphere of it in water has no strong, clear peak between 0.5 and 5 eV, but rises to 69 μm² per μm³ by 5 eV. The sphere's plasmon needs ε₁ near −3.5 and a small ε₂.", "From 3.56 eV to 4.46 eV, ε₁ is negative for one polarisation and positive for another, and that is the widest of several such stretches. But to count as hyperbolic it has to be larger in size than ε₂ in both, and no such range is 0.05 eV wide. Within that stretch it comes nearest at 3.81 eV, where ε is −1.6 + 10i along a, 1.3 + 8.2i along b and −0.39 + 9.3i along c."]}, "run_times": {"this_property": ["r²SCAN single point with independent-particle optics (12 atoms, 224 k-points, 112-point k-mesh for the optics, 209 bands, k·p interpolation between the k-points): 4.0 min on 4 vCPUs (AMD EPYC)."]}}